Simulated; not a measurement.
{"formula": "BaSr2WO6", "space_group": "P2_1/c", "property": "Bader charges", "method": {"name": "r²SCAN, with Bader's analysis of the density", "program": "our DFT code", "known_error": "In our tests on over 100 crystals, our DFT code's and VASP's mean charges of an element differed by 0.01 e in the median, and by about 0.3 e at most, in perchlorates, where our DFT code's match a calculation with all the electrons."}, "notes": ["A Bader charge is not an oxidation state: in a salt it's usually smaller, and in an alloy it also counts how the atoms share the space.", "Our own script averages the atoms' charges, and gives any maximum of the density on a bond between two like atoms of a non-metal or metalloid to those atoms.", "The values leave out spin–orbit coupling.", "The remaining notes are on the crystal's structure and ground state.", "In a wide-gap oxide of Ti, V, Nb, Ta, Mo or W, the gap in r²SCAN is typically 0 to 15% below the measured edge of absorption, by our tests."], "structure": {"cell": {"a": 5.848, "b": 6.309, "c": 10.252, "beta": 123.88}, "sites": [["Ba", "2a", 0, 0, 0], ["Sr", "4e", 0.2207, 0.0464, 0.733], ["W", "2d", 0.5, 0, 0.5], ["O", "4e", 0.1896, 0.1566, 0.4663], ["O", "4e", 0.262, 0.7477, 0.909], ["O", "4e", 0.4103, 0.0842, 0.295]], "relaxed_in": "r²SCAN", "starting_structure": "a calculated one from the Alexandria database"}, "values": {"mean_charges_e": {"Ba": 1.57, "Sr": 1.62, "W": 3.15, "O": -1.33}, "mean_basin_volumes_Å3": {"Ba": 23.6, "Sr": 17.1, "W": 8.7, "O": 15.1}}, "ground_state": {"method": "r²SCAN", "program": "our DFT code", "energy_above_hull_meV_per_atom": 77, "magnetic_order": "none"}, "run_times": {"this_property": ["Our DFT code, r²SCAN single point with Bader charges (20 atoms, 126 k-points): 13 s on 16 vCPUs (AMD EPYC)."]}}